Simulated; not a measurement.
{"formula": "Li7UO6", "space_group": "R3", "property": "magnetic ordering temperature, exchange couplings and magnons", "method": {"name": "r²SCAN+U (U = 1 eV on uranium) fit to collinear orders' energies, with a classical Monte Carlo", "program": "The DFT code and UppASD 6.0.2", "known_error": "Our tests had too few crystals with such spins to give its error."}, "notes": ["These values belong to the calculated collinear order, which may well not be the real one, and another order would have others.", "The couplings are from the energies of collinear orders, with the relaxed crystal held. 6 runs were made, in cells of up to 28 atoms. The k-meshes have 32 to 36 points.", "The Curie–Weiss temperature is much rougher than an ordering temperature, and can have the wrong sign where couplings compete.", "With the same couplings, quantum spins S would have mean-field and Curie–Weiss temperatures (S + 1)/S times as large as these classical ones.", "With a U the couplings and magnons may still be too strong. Classical spins order too low, which can hide that in the temperature.", "The remaining notes are on the crystal's structure and ground state.", "The ground state's moments on uranium are the spins alone, without the orbital moments that spin–orbit coupling brings. The real moments on uranium, and their order, may be quite different, or they may vanish.", "In our tests on UO₂, CeO₂ and CeF₃, the gap in r²SCAN+U was about 1 to 3 eV too narrow (against the measured gaps in Chen and Kaltsoyannis, J. Phys. Chem. C 126, 11426, 2022; Lukens et al., Chemical Science, 2023; and Itoh et al., Journal of Luminescence, 2009).", "With spin–orbit coupling a gap in r²SCAN+U is usually too narrow, so it needn't be nearer the real one than the gap without.", "r²SCAN+U can choose the wrong magnetic order, or give one to a crystal that really has none."], "caution": "Some of these results are doubtful; see the notes after them.", "structure": {"cell": {"a": 5.638, "c": 15.507}, "sites": [["Li", "3a", 0, 0, 0], ["Li", "9b", 0.0018, 0.3867, 0.4741], ["Li", "9b", 0.0143, 0.7264, 0.5674], ["U", "3a", 0, 0, 0.3557], ["O", "9b", 0.0419, 0.6772, 0.1084], ["O", "9b", 0.0442, 0.3416, 0.9362]], "relaxed_in": "r²SCAN+U (U = 1 eV on uranium)", "starting_structure": "a calculated one from the Alexandria database"}, "values": {"curie_temperature_K": null}, "ground_state": {"method": "r²SCAN+U", "program": "dft", "energy_above_hull_meV_per_atom": 19, "magnetic_order": "ferromagnetic", "kind_of_order_is_decided_in_this_method": false}, "notes_on_the_results": {"notes": ["Because of the f moments of U, none of the figures below is given as a value.", "They are fitted to E = −Σ J e·e over pairs of unit vectors, so a positive J favours parallel spins. There are 3 couplings, out to 8.3 Å, which take in those of longer bonds. They have as many terms as there are energies, so nothing tests the fit. The spins are U 1.0 μB, by the orders' net moments. Spin–orbit coupling is left out, and the functional describes the f moments of U badly, so what follows may be far from the truth. One of the orders lies 0.05 meV per spin below the calculated order.", "The chief couplings in meV, each with the first atom's number of such neighbours: U–U −0.01 (6 at 5.64 Å), 0.00 (6 at 6.11 Å), 0.00 (6 at 8.31 Å).", "All of one atom's couplings add up to: U −0.08 meV.", "Cooled in UppASD, the model ends in a spiral or canted state, 0.06 meV per spin below this order. In that state the U–U pairs at 5.64 Å that are parallel in this order have a mean cosine of −0.50, and the U–U pairs at 6.11 Å that are parallel in this order have a mean cosine of −0.04.", "In a classical Monte Carlo (UppASD) the cooled state orders at 0.05 K, against 0.14 K in mean field. That state isn't the collinear order that was calculated. In one direction the order has next to no stiffness, so the Monte Carlo's figure depends much on the shape of the sample that was simulated, and isn't given as a value. The Curie–Weiss temperature is −0.29 K for these classical spins.", "The remaining notes are on the crystal's structure and ground state.", "The crystal lies 19 meV per atom above another structure of this formula, one built by analogy with a form of Li₇BiO₆, in space group P1.", "The magnetic order is undecided, since the lowest states are too close to rank with confidence.", "The gap depends on the order: in r²SCAN+U and on the same k-points, another state, with opposed spins and no net moment, has a gap that is 0.07 eV wider."]}, "run_times": {"this_property": ["r²SCAN+U single point, 4 runs (28 atoms, spin-polarised): from 15 s (36 k-points) to 46 s (32 k-points) on 16 vCPUs, summing to 2.2 min.", "r²SCAN+U single point, 2 runs (28 atoms, 32 k-points, spin-polarised): 53 to 77 s each on 4 vCPUs (Intel Xeon).", "UppASD, classical Heisenberg Monte Carlo temperature scan with the model's ground state (1 spin and 9 couplings per cell, supercells of some thousands of spins): 55 s on 16 vCPUs (Intel Xeon).", "Together these used 58 vCPU-minutes."]}}